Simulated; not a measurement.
{"formula": "YAuGa4", "space_group": "Cmcm", "property": "orbital make-up of the electronic states", "method": {"name": "r²SCAN, with Löwdin's projections of the states", "program": "our DFT code", "known_error": "In our tests on 61 crystals, our DFT code and VASP agreed within 0.05 eV on a centre and 1 point on a share nine times in ten, but another choice of orbitals often changes a share by 10 to 60% of itself, and typically moves a centre by 0.1 eV, or by 0.3 for an early metal's d and 0.7 for a metal's p."}, "notes": ["Our DFT code projects the states on free atoms' orbitals, made orthogonal by Löwdin's method, and our own script averages over energy, so counts and shares are approximate.", "A shell's centre is the mean energy of the middle 80% of its filled states, over all its element's atoms, and its marks are the means around their 10% and 90% points. Its count includes its share of the bonds, so a formally empty shell has one too.", "Energies are from the Fermi level, and states are counted down to −12 eV, or −17 for Y 4d, Ga 4s and Ga 4p. A shell may have gaps between its marks, so its centre is a mean and needn't be a level. Weight in a distant band can pull a mark far out, and the centre too.", "Densities of states are of both spins, and are converged to about 5%, except beside narrow peaks and in dips. Those at the Fermi level are averaged over about 0.1 eV, so beside a steep edge they take in its tail.", "The rest of the states lies in shells that aren't named, such as most elements' outer s, or in no orbital, as between the atoms. Most metals' empty p shells aren't projected on, so their neighbours' counts and shares take in part of that weight.", "The d shell of Y is wide enough to take in part of the neighbours' states, so its weight in the filled states and at the Fermi level can be too high.", "These states are calculated without spin–orbit coupling, which would split Au 5d."], "values": {"filled_shells": {"Y 4d": {"electrons_per_atom": 2.2, "centre_eV": -2.95, "lower_mark_eV": -7.5, "upper_mark_eV": -0.5}, "Au 5d": {"electrons_per_atom": 9.4, "centre_eV": -6.15, "lower_mark_eV": -7.5, "upper_mark_eV": -4.5}, "Ga 4s": {"electrons_per_atom": 1.1, "centre_eV": -6.64, "lower_mark_eV": -10.3, "upper_mark_eV": -1.9}, "Ga 4p": {"electrons_per_atom": 2.1, "centre_eV": -4.04, "lower_mark_eV": -8.8, "upper_mark_eV": -1.0}}, "states_at_the_fermi_level_per_eV_per_atom": 0.31, "mean_states_per_eV_per_atom_in_ranges_from_the_fermi_level": {"−1.5 to 0 eV": 0.29, "−0.3 to 0 eV": 0.28, "0 to 0.3 eV": 0.32, "0 to 1.5 eV": 0.42}, "shares_at_the_fermi_level_percent": {"Ga 4p": 44, "Y 4d": 25, "Ga 4s": 20, "Au 5d": 5, "the rest": 6}, "states_at_the_fermi_level_per_eV_per_atom_of_its_element": {"Y 4d": 0.48, "Au 5d": 0.095, "Ga 4s": 0.095, "Ga 4p": 0.21}}, "structure": {"cell": {"a": 4.214, "b": 15.738, "c": 6.83}, "sites": [["Y", "4c", 0, 0.3836, 0.25], ["Au", "4c", 0, 0.7244, 0.25], ["Ga", "4a", 0, 0, 0], ["Ga", "4c", 0, 0.5625, 0.25], ["Ga", "8f", 0, 0.1716, 0.0476]], "relaxed_in": "r²SCAN", "starting_structure": "a calculated one from the Alexandria database"}, "ground_state": {"method": "r²SCAN", "program": "our DFT code", "energy_above_hull_meV_per_atom": 78, "magnetic_order": "none"}, "notes_on_the_results": {"notes": ["Within 1.5 eV of the Fermi level the density of states, per eV and atom and averaged over about 0.1 eV, is highest (0.54) at +1.35 eV. Within 1.5 eV of the Fermi level it is lowest (0.25) at −0.55 eV."]}, "run_times": {"this_property": ["Our DFT code, r²SCAN single point with density of states (12 atoms, 405 k-points, 2,560-point k-mesh for the density of states): 43 s on 16 vCPUs (AMD EPYC)."]}}